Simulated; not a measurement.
{"material": "amorphous SiO₂/largely crystalline HfO₂ with an oxide layer of 50% Mg and 50% Sr", "family": "dipole layers between amorphous silica and largely crystalline hafnia", "design": {"dopant": "Mg", "codopant": "Sr", "share": 50}, "added_cations_1e14_per_cm2": {"Mg": 3.63, "Sr": 3.63}, "method": "Learned potentials made this structure. NEP89 quenched the two films, and PET-MAD relaxed them, and then, with every mass set to 25 u, melted the middle of the stack at 5000 K, held it at 3200 K for 4.5 ps, cooled it to 1400 K in 9 ps and then to 100 K, and relaxed it. r²SCAN at 500 eV (PAW, Γ point, dipole correction) then relaxed it for up to 12 steps, towards 0.12 eV/Å. Atoms tagged 0 stayed where the potentials put them, and those tagged 2 moved as one body. The undoped stacks' and crystalline oxides' values were calculated beforehand in the DFT code, with the same PAW files. A threshold shift is the vacuum step of a blank, which is the same stack with a layer of HfO₂, less this stack's.", "check_against_measurements": "This method missed its check: for six elements, differences between mean shifts were 0.32 V off, where 0.25 was allowed and predicting no change gives 0.44. That supports a large change's direction, and not its size. The other quantities are unchecked. Measured with Sr alone, in other stacks: the most negative of five caps of unknown dose (Kirsch et al., Applied Physics Letters, 2008), whose shifts were 0.25 to 0.6 V in size (Sivasubramani et al., VLSI Symposium 2007).", "limits": "There is no silicon channel, gate metal or fixed charge, and the layer was put at the interface by hand. The potentials have no explicit long-range electrostatics. PET-MAD's energies favour large dipoles more than r²SCAN's do, so it probably exaggerates differences between layers. The slab's free faces can set its gap. The melt's height is fixed by an assumed volume for each oxide, which the added thickness mostly repeats.", "note": "This is one small glass. Its step scatters from glass to glass by 0.6 to 1.2 V, depending on the layer, so only the mean of many is a prediction. A state's shares are as the DFT code divides it among the atoms, and another division would give other shares.", "zero_of_the_shifts": "The blank only adds HfO₂ to HfO₂, which should shift nothing, yet its vacuum step lies 0.26 ± 0.05 V from that of the stack with no layer, for an unknown cause. So the zero of these shifts is unsure by about that much, and those from the blank were mostly more negative than the measured ones.", "threshold_shift_of_all_cells_V": {"mean": -0.717, "standard_error": 0.08, "cells": 128, "mean_from_the_stack_with_no_layer": -0.452}, "r2SCAN": {"vacuum_step_hafnia_less_silica_eV": -1.792, "slab_gap_eV": 3.8, "highest_filled_state_shares": {"O": 0.94, "Si": 0.04, "Hf": 0.0, "Sr": 0.0, "Mg": 0.01}, "lowest_empty_state_shares": {"O": 0.39, "Si": 0.0, "Hf": 0.61, "Sr": 0.0, "Mg": 0.0}, "threshold_shift_V": 1.058, "largest_force_left_eV_per_angstrom": 0.067, "dopants": {"Mg": {"effective_coordination_number": 3.99, "oxygen_bond_angstrom": 1.983, "share_of_its_oxygens_on_Si": 0.64, "share_of_its_oxygens_on_Hf": 0.43}, "Sr": {"effective_coordination_number": 4.6, "oxygen_bond_angstrom": 2.476, "share_of_its_oxygens_on_Si": 0.47, "share_of_its_oxygens_on_Hf": 0.59}}, "Si_O_Si_bridges": 42, "oxygens_on_one_Si": 12, "O_O_bonds": 0}, "structure_from_the_learned_potentials": {"cell_angstrom": [10.5, 10.5, 29.0], "elements": "O O Si O O O O O O O Si O O O Si Si O O Si Si O O Si Si O O Si O Si Si O Si Si Si Si Si O Si Si O Si O Si O O O O O Si O O O O O O Si O O O O O O O Si O O Si O O O O O O Hf Hf Hf O O O Hf O O O O O Hf O O O Hf Hf Hf O O O Hf O O O O O Hf O O O O O O O Hf O O O O Hf O Hf O O Hf Hf O O O Hf O O O O O Hf O Hf Hf Hf Hf O Hf O O O Hf O Hf O O O O Sr Sr Mg O Sr Mg O Mg Mg O O Sr", "tags": "1010001011010010111101101000001110001111111110101111000010000010000101112211222121112211111212222121121221212212111112122111222222211112111222211111111111111111", "positions_angstrom": [[8.662, 8.766, 10.276], [10.096, 2.97, 6.291], [1.723, 10.084, 11.382], [10.276, 7.886, 8.414], [8.275, 9.634, 7.77], [0.673, 5.413, 7.532], [8.265, 4.443, 10.731], [6.567, 9.819, 5.626], [1.192, 6.437, 9.997], [1.884, 9.6, 17.656], [7.968, 6.648, 6.64], [4.294, 4.049, 13.396], [10.433, 0.871, 7.835], [6.603, 4.826, 8.632], [6.248, 7.134, 12.176], [10.237, 1.318, 6.28], [3.73, 1.454, 13.764], [6.747, 3.214, 13.522], [9.773, 1.23, 12.314], [1.647, 5.058, 10.728], [8.426, 7.992, 5.784], [3.227, 2.674, 11.455], [5.821, 4.25, 12.797], [3.906, 7.888, 8.19], [2.478, 5.613, 11.973], [9.047, 0.356, 5.656], [1.273, 0.52, 8.666], [5.052, 3.951, 6.81], [8.095, 9.594, 6.158], [8.754, 8.41, 8.722], [5.739, 4.199, 11.162], [1.711, 8.347, 13.89], [3.073, 2.761, 9.838], [2.573, 0.771, 6.126], [4.541, 2.48, 7.261], [5.128, 10.182, 6.291], [1.737, 8.574, 12.179], [2.943, 0.503, 14.882], [7.827, 9.458, 11.49], [6.54, 10.189, 10.993], [6.816, 5.006, 10.224], [4.831, 7.852, 12.172], [3.212, 2.799, 13.05], [0.317, 4.196, 11.085], [0.241, 8.407, 14.436], [2.347, 10.496, 7.562], [9.583, 2.161, 13.56], [4.578, 6.407, 8.041], [9.543, 3.514, 10.31], [3.218, 0.035, 11.281], [6.663, 6.549, 10.701], [9.422, 2.01, 10.876], [7.896, 7.128, 8.209], [5.435, 1.147, 6.973], [3.135, 2.264, 6.465], [9.962, 4.317, 7.253], [8.803, 10.38, 12.416], [4.354, 2.448, 8.867], [2.32, 7.533, 7.951], [6.473, 6.124, 6.282], [8.878, 5.3, 6.53], [1.109, 0.936, 5.445], [3.984, 8.312, 9.723], [0.96, 6.769, 8.426], [9.624, 3.639, 8.7], [4.681, 8.892, 7.176], [5.628, 5.337, 7.433], [1.814, 1.883, 9.348], [3.78, 10.468, 5.367], [0.788, 0.612, 12.218], [2.594, 4.303, 9.642], [1.051, 9.953, 9.871], [5.836, 5.7, 21.623], [7.091, 2.198, 23.204], [1.359, 2.964, 15.913], [6.056, 2.036, 19.518], [8.559, 5.702, 21.809], [5.836, 2.198, 21.622], [5.799, 0.449, 23.579], [5.708, 9.155, 19.509], [5.797, 7.454, 23.578], [9.947, 0.554, 19.905], [10.153, 2.132, 17.761], [10.079, 5.779, 17.908], [0.544, 3.95, 23.57], [9.675, 7.45, 22.097], [2.241, 2.269, 17.782], [4.649, 7.399, 20.033], [7.071, 0.178, 19.25], [0.82, 2.196, 19.468], [8.695, 0.615, 18.084], [7.093, 9.196, 23.204], [4.873, 2.268, 17.923], [3.311, 2.201, 21.818], [5.839, 9.195, 21.621], [9.673, 3.95, 22.096], [0.545, 0.449, 23.571], [7.063, 7.691, 19.272], [8.561, 9.199, 21.81], [5.002, 3.97, 19.898], [2.783, 9.496, 14.384], [4.423, 7.453, 22.108], [1.51, 1.117, 15.261], [8.24, 7.448, 23.627], [2.985, 3.95, 23.63], [1.961, 0.493, 19.706], [5.797, 3.952, 23.579], [1.948, 3.435, 13.869], [8.238, 3.95, 23.623], [1.836, 9.199, 23.204], [10.016, 3.898, 19.884], [0.543, 7.45, 23.571], [1.794, 7.392, 19.107], [7.591, 5.367, 18.518], [5.901, 5.878, 19.525], [4.581, 9.246, 17.934], [8.966, 3.954, 17.624], [0.587, 5.694, 21.614], [7.919, 0.416, 16.331], [1.837, 5.698, 23.203], [7.092, 5.7, 23.204], [9.883, 7.414, 20.005], [4.628, 0.497, 19.945], [10.233, 4.006, 15.961], [9.674, 0.451, 22.098], [3.308, 9.202, 21.818], [2.984, 0.451, 23.633], [3.309, 5.702, 21.817], [0.584, 2.198, 21.616], [8.24, 0.449, 23.626], [4.425, 0.451, 22.11], [7.718, 2.513, 18.548], [3.348, 0.389, 18.088], [0.789, 9.229, 19.33], [8.704, 7.303, 18.165], [4.425, 3.952, 22.107], [2.815, 4.382, 16.296], [3.629, 3.903, 18.069], [4.926, 5.587, 17.724], [0.586, 9.195, 21.616], [8.557, 2.199, 21.81], [1.838, 2.2, 23.202], [2.983, 7.45, 23.632], [0.743, 5.767, 19.555], [6.314, 5.81, 13.191], [7.444, 8.204, 12.583], [3.968, 0.611, 16.116], [7.815, 7.23, 16.396], [8.876, 4.291, 13.985], [3.018, 7.587, 16.931], [6.659, 5.669, 16.634], [2.483, 7.037, 14.457], [6.217, 1.941, 15.565], [3.117, 7.379, 11.278], [9.603, 9.174, 18.029], [4.788, 9.583, 10.972], [2.737, 5.278, 13.911], [7.564, 4.042, 16.18], [2.125, 4.244, 19.364], [8.631, 9.085, 14.843]]}, "structure_after_r2SCAN": {"cell_angstrom": [10.5, 10.5, 29.0], "elements": "O O Si O O O O O O O Si O O O Si Si O O Si Si O O Si Si O O Si O Si Si O Si Si Si Si Si O Si Si O Si O Si O O O O O Si O O O O O O Si O O O O O O O Si O O Si O O O O O O Hf Hf Hf O O O Hf O O O O O Hf O O O Hf Hf Hf O O O Hf O O O O O Hf O O O O O O O Hf O O O O Hf O Hf O O Hf Hf O O O Hf O O O O O Hf O Hf Hf Hf Hf O Hf O O O Hf O Hf O O O O Sr Sr Mg O Sr Mg O Mg Mg O O Sr", "tags": "1010001011010010111101101000001110001111111110101111000010000010000101112211222121112211111212222121121221212212111112122111222222211112111222211111111111111111", "positions_angstrom": [[8.683, 8.763, 10.268], [10.096, 2.97, 6.291], [1.8, 10.17, 11.335], [10.276, 7.886, 8.414], [8.275, 9.634, 7.77], [0.673, 5.413, 7.532], [8.284, 4.493, 10.725], [6.567, 9.819, 5.626], [1.181, 6.464, 10.004], [2.154, 9.995, 17.47], [7.968, 6.648, 6.64], [4.368, 4.072, 13.378], [10.433, 0.871, 7.835], [6.603, 4.826, 8.632], [6.302, 7.218, 12.168], [10.237, 1.318, 6.28], [3.706, 1.494, 13.566], [6.872, 3.315, 13.363], [9.848, 1.266, 12.282], [1.676, 5.095, 10.719], [8.426, 7.992, 5.784], [3.24, 2.786, 11.376], [5.864, 4.341, 12.746], [3.906, 7.888, 8.19], [2.527, 5.64, 11.959], [9.047, 0.356, 5.656], [1.273, 0.52, 8.666], [5.052, 3.951, 6.81], [8.095, 9.594, 6.158], [8.754, 8.41, 8.722], [5.724, 4.32, 11.124], [1.85, 8.488, 13.876], [3.051, 2.801, 9.778], [2.573, 0.771, 6.126], [4.541, 2.48, 7.261], [5.128, 10.182, 6.291], [1.873, 8.701, 12.185], [3.013, 0.677, 14.809], [7.867, 9.498, 11.457], [6.586, 10.246, 10.977], [6.842, 5.078, 10.205], [4.889, 7.941, 12.161], [3.235, 2.894, 12.955], [0.331, 4.245, 11.094], [0.397, 8.604, 14.441], [2.347, 10.496, 7.562], [9.614, 2.112, 13.579], [4.578, 6.407, 8.041], [9.563, 3.563, 10.301], [3.275, 0.146, 11.129], [6.73, 6.622, 10.699], [9.458, 2.066, 10.88], [7.896, 7.128, 8.209], [5.435, 1.147, 6.973], [3.135, 2.264, 6.465], [9.962, 4.317, 7.253], [8.902, 10.407, 12.325], [4.354, 2.448, 8.867], [2.32, 7.533, 7.951], [6.473, 6.124, 6.282], [8.878, 5.3, 6.53], [1.109, 0.936, 5.445], [3.999, 8.311, 9.721], [0.96, 6.769, 8.426], [9.624, 3.639, 8.7], [4.681, 8.892, 7.176], [5.628, 5.337, 7.433], [1.791, 1.912, 9.316], [3.78, 10.468, 5.367], [0.879, 0.698, 12.187], [2.559, 4.343, 9.574], [1.049, 9.969, 9.876], [6.144, 6.132, 21.371], [7.398, 2.63, 22.952], [1.455, 3.151, 15.809], [6.326, 2.471, 19.27], [8.867, 6.134, 21.558], [6.144, 2.631, 21.37], [6.106, 0.882, 23.327], [6.017, 9.575, 19.27], [6.105, 7.887, 23.327], [10.211, 0.986, 19.665], [10.434, 2.532, 17.484], [10.309, 6.175, 17.646], [0.852, 4.383, 23.319], [9.983, 7.883, 21.846], [2.496, 2.631, 17.648], [4.926, 7.832, 19.778], [7.353, 0.615, 19.057], [1.069, 2.582, 19.248], [8.948, 1.019, 17.865], [7.4, 9.629, 22.952], [5.137, 2.668, 17.676], [3.619, 2.634, 21.567], [6.147, 9.628, 21.369], [9.981, 4.383, 21.844], [0.852, 0.882, 23.32], [7.34, 8.096, 19.042], [8.868, 9.632, 21.559], [5.268, 4.391, 19.639], [2.926, 9.608, 14.472], [4.731, 7.886, 21.857], [1.581, 1.277, 15.212], [8.548, 7.881, 23.376], [3.293, 4.383, 23.379], [2.216, 0.876, 19.537], [6.105, 4.385, 23.328], [1.971, 3.528, 13.755], [8.546, 4.383, 23.371], [2.143, 9.632, 22.952], [10.313, 4.306, 19.65], [0.851, 7.883, 23.32], [2.057, 7.795, 18.86], [7.815, 5.782, 18.239], [6.14, 6.299, 19.251], [4.882, 9.678, 17.708], [9.175, 4.372, 17.339], [0.894, 6.127, 21.363], [8.061, 0.772, 16.19], [2.145, 6.13, 22.951], [7.4, 6.133, 22.952], [10.154, 7.841, 19.749], [4.911, 0.926, 19.715], [10.428, 4.35, 15.689], [9.982, 0.884, 21.846], [3.616, 9.635, 21.567], [3.292, 0.883, 23.382], [3.617, 6.134, 21.565], [0.891, 2.631, 21.365], [8.548, 0.881, 23.374], [4.732, 0.884, 21.858], [8.004, 2.932, 18.332], [3.605, 0.784, 17.947], [1.038, 9.611, 19.094], [8.948, 7.705, 17.896], [4.733, 4.385, 21.855], [2.996, 4.597, 15.998], [3.873, 4.302, 17.776], [5.133, 5.999, 17.438], [0.893, 9.628, 21.365], [8.864, 2.632, 21.558], [2.145, 2.632, 22.951], [3.291, 7.883, 23.38], [0.99, 6.181, 19.289], [6.32, 5.899, 13.192], [7.497, 8.28, 12.578], [4.102, 0.978, 15.955], [7.981, 7.661, 16.188], [9.044, 4.342, 13.709], [3.326, 8.017, 16.702], [6.865, 6.066, 16.305], [2.633, 7.166, 14.365], [6.336, 2.202, 15.41], [3.182, 7.408, 11.306], [9.847, 9.588, 17.789], [4.83, 9.641, 10.893], [2.823, 5.351, 13.971], [7.762, 4.411, 15.93], [2.414, 4.733, 19.059], [8.827, 9.487, 14.713]]}, "run_times": ["melt and quench of 2 cells with the learned potential PET-MAD, 64 runs (160 atoms): 1,977 to 6,755 s each on 4 vCPUs (AMD EPYC, Intel Xeon).", "r²SCAN relaxation, 128 runs (160 atoms): 87 to 1,146 s each on 16 vCPUs (AMD EPYC, Intel Xeon).", "HSE06 single point, 4 runs (160 atoms): 406 to 487 s each on 16 vCPUs (AMD EPYC)."]}